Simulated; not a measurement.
{"title": "Later ligand exchange, on amorphous SiO₂ with 4.1 OH per nm²: first BCl₃ binds at O–H and loses Cl as HCl; then the grafted group loses Cl as HCl to another O–H; and in this step the grafted group loses Cl as HCl to another O–H", "sort": "later ligand exchange", "process": "Steps of this sort occur in a precursor's half-cycle of atomic layer deposition. These molecules and this surface are one of many combinations that were calculated for comparison, and need not be a working process.", "equation": "O–H* + (O)₂BCl* → (O)₃B* + HCl", "notation": "A star marks what is bound to the surface. The atoms before a grafted atom count the surface's hydrogens that its ligands have taken, and it may be bonded to more.", "surface": "amorphous SiO₂ with 4.1 OH per nm², carrying the product of O–H* + BCl₃ → O–BCl₂* + HCl, and then of O–H* + O–BCl₂* → (O)₂BCl* + HCl. Its B atom is bonded to two O of the face's own", "molecules": ["BCl₃, boron trichloride", "HCl, hydrogen chloride"], "series": [{"series": "on several surfaces: first BCl₃ binds at X–H and loses Cl as HCl; then the grafted group loses Cl as HCl to another X–H; and in this step the grafted group loses Cl as HCl to another X–H", "what_changes": "the surface", "here": "amorphous SiO₂ with 4.1 OH per nm²"}, {"series": "on amorphous SiO₂ with 4.1 OH per nm²: first MCl₃ binds at O–H and loses Cl as HCl; then the grafted group loses Cl as HCl to another O–H; and in this step the grafted group loses Cl as HCl to another O–H", "what_changes": "the central atom M", "here": "B"}, {"series": "on amorphous SiO₂ with 4.1 OH per nm²: BCl₃ loses one Cl after another, the first as it arrives from the gas", "what_changes": "the number of ligands already lost", "here": 2}], "method": {"slab": "The slab was cut from a glass that the learned potential PET-MAD-S 1.6 quenched from the melt, and that r²SCAN+rVV10 relaxed to zero stress. Its lower part is held, and the cut bonds there are capped with H or OH. That potential chose which silanols to condense, and annealed the top, and r²SCAN+rVV10 then chose among several forms. This is one patch of 1.5 nm² of one glass, whose sites differ from each other and from other patches'. It has strained small rings, and hollows about 5 Å deep. The first exchange was kept to silanols with another Si's within 3.2 Å, so that a second is in reach. For this record DFT relaxed all but the 34 held atoms of the slab's 101 (BSi₂₉H₁₀O₆₀Cl), in a periodic cell of 12.05 by 12.04 Å at 91° (1.45 nm²) that is 25 Å high.", "dft": "Plane-wave PAW DFT in our DFT code, with a cutoff of 540 eV (around which the plane waves fade out), the Γ point alone, Gaussian smearing of 0.01 eV and a dipole correction. Each gas is one molecule in a box, at the same cutoff. Structures were converged on r²SCAN+rVV10's own forces, to 0.03 eV/Å unless a doubt says otherwise, by our optimiser, in which a learned potential only chooses the next point. Each energy is then a single point with a search for lower electronic states, magnetic ones included. The values in HSE06-D3(BJ), rev-vdW-DF2, RPBE and ωB97M-V are such single points on r²SCAN+rVV10's structures, and not those methods' own minima or saddles. RPBE has no dispersion term, so can put a state that dispersion binds, as it does a large adsorbed molecule, far too high. The values on a finer k-mesh are single points on the same structures. VASP 6.6.1 repeated r²SCAN+rVV10's single points, with its own PAW datasets and a cutoff of 600 eV.", "search": "Paths were searched with the potential PET-MAD (PET-MAD-S 1.6, learned from r²SCAN without spin), with D3(BJ) added. From 3 choices of reacting atoms it relaxed 222 poses with the bonds half made, tried to climb from 32 of them to saddles, and drove the bonds from 20 other starts, and found 52 paths, repeats included. A second learned potential made 147 further searches for saddles. 5 of the lowest paths were then tried in DFT. The record gives one that runs downhill from the gas if there is one, and otherwise the lowest, preferring those without side reactions. Each saddle has a negative curvature in DFT, and was followed down on both sides. A lower path, or another reaction altogether, may exist.", "clusters": "A value “on a cluster” is the slab's in ωB97M-V, plus the named method's less ωB97M-V's on H6BClO8Si2, which is cut from each structure around the reacting atoms, with H on its 5 cut bonds. A gas is its own cluster. Those runs are our DFT code's, all-electron and scalar-relativistic, with the functionals in x2c-TZVPPall with added diffuse functions, and with no counterpoise correction. CCSD(T) is on restricted Hartree–Fock orbitals, with a frozen core and frozen natural orbitals, in x2c-TZVPPall, and MP2 adds the step to x2c-QZVPPall with diffuse functions, without extrapolating. Whatever the cluster leaves out, such as most of a molecule's binding by dispersion, stays the hybrid's. As a test of the cut, the change from r²SCAN+rVV10 to ωB97M-V in the barrier differs by 0.01 eV between cluster and slab, or 1% of that value.", "zero_point_terms": "They are harmonic, from the vibrations of 7 atoms at and around the reacting bonds, with all the others held. Each is for r²SCAN+rVV10's own states, and needn't suit a method whose value is between others.", "warnings": "The optimiser's points go through the program's interface for dynamics, which can warn of a trajectory's energy whenever the search jumps to an unrelated structure. A real change of electronic state at a given structure shows against its single point, and is then listed as a doubt."}, "known_errors": ["This sort of step missed our check against measurements. Against 4 measured apparent activation energies, of silanes with silica's OH and of water with Al–CH₃, with zero-point terms added, r²SCAN+rVV10 was off by 0.27 eV on average (31% of their mean size), and too low in 2. On the same structures the error was 0.26 eV (30%) in HSE06-D3(BJ), 0.28 eV (33%) in rev-vdW-DF2, 0.48 eV (56%) in RPBE. Of 5 differences over 0.3 eV between those cases, r²SCAN+rVV10 had the right sign in 3, and was off by 0.45 eV (55%) on average. One reference was measured in supercritical CO₂, and one is our slope through two measured rates. No barrier of a metal precursor, or on a nitride, was checked. As a rough test of energies, one molecule's ligand exchanges in r²SCAN+rVV10 released this share of a whole cycle's measured heat, which includes the film's condensation: 72% for Al₂O₃.", "In 97 random steps of this kind, searched with one potential, a second search with twice the tries found a path more than 0.1 eV lower, or one with no barrier, in 16, where barriers averaged 0.9 eV. Three slower ones hadn't ended, and neither search can find a mechanism that wasn't among its routes.", "On our structures, mostly of non-metals, VASP's single points repeated 133 of r²SCAN+rVV10's barriers to 0.008 eV on average (1% of their mean size), and 159 reaction energies to 0.012 eV (1%). A finer k-mesh moved such values by under 0.01 eV on average (under 1%), and by 0.17 eV at most.", "Energies are electronic ones, extrapolated to no smearing, with no zero-point, thermal or entropy terms and no spin–orbit coupling. They hold for this slab and coverage, and the slab's size wasn't varied for this case."], "doubts": ["Some of these results are doubtful; see the notes after them."], "reacting_bonds": {"site_and_mechanism": "at an OH bonded to one Si, with that group's own hydrogen", "bonds_to_form": ["H95–Cl101", "B100–O94"], "bonds_to_break": ["O94–H95"], "bonds_free_to_break_or_stay": ["B100–Cl101"]}, "outcome": "One saddle was found on the path.", "values": [{"quantity": "barrier", "definition": "The energy of the saddle less that of the path's start.", "eV": {"r²SCAN+rVV10": 1.84, "CCSD(T) on a cluster": 2.04, "HSE06-D3(BJ)": 1.92, "rev-vdW-DF2": 1.81, "RPBE": 1.97, "ωB97M-V": 1.96, "r²SCAN+rVV10 on a finer k-mesh": 1.84, "r²SCAN+rVV10 in VASP": 1.85}, "agreement": "The slab's 4 methods with dispersion span 0.15 eV, or 8% of r²SCAN+rVV10's value.", "zero_point_term_to_add_eV": {"r²SCAN+rVV10": -0.12}}, {"quantity": "reverse barrier", "definition": "The energy of the saddle less that of the path's end.", "eV": {"r²SCAN+rVV10": 0.52, "CCSD(T) on a cluster": 0.73, "HSE06-D3(BJ)": 0.57, "rev-vdW-DF2": 0.52, "RPBE": 0.67, "ωB97M-V": 0.66, "r²SCAN+rVV10 on a finer k-mesh": 0.52, "r²SCAN+rVV10 in VASP": 0.52}, "agreement": "The slab's 4 methods with dispersion span 0.14 eV, or 27% of r²SCAN+rVV10's value.", "zero_point_term_to_add_eV": {"r²SCAN+rVV10": -0.05}}, {"quantity": "reaction energy", "definition": "The energy of the products apart less that of the surface before the step. It's negative where the step releases energy. The surface after was relaxed from this path's end, and may not be in its lowest form.", "eV": {"r²SCAN+rVV10": 1.53, "CCSD(T) on a cluster": 1.48, "HSE06-D3(BJ)": 1.54, "rev-vdW-DF2": 1.46, "RPBE": 1.32, "ωB97M-V": 1.47, "r²SCAN+rVV10 on a finer k-mesh": 1.53, "r²SCAN+rVV10 in VASP": 1.53}, "agreement": "The slab's 4 methods with dispersion agree on the sign, and span 0.08 eV, or 5% of r²SCAN+rVV10's value. RPBE, without dispersion, has the same sign as r²SCAN+rVV10.", "zero_point_term_to_add_eV": {"r²SCAN+rVV10": -0.12}}, {"quantity": "reaction energy before anything leaves", "definition": "The energy of the path's end less that of the surface before the step.", "eV": {"r²SCAN+rVV10": 1.25, "CCSD(T) on a cluster": 1.24, "HSE06-D3(BJ)": 1.27, "rev-vdW-DF2": 1.21, "RPBE": 1.31, "ωB97M-V": 1.23, "r²SCAN+rVV10 on a finer k-mesh": 1.25, "r²SCAN+rVV10 in VASP": 1.24}, "agreement": "The slab's 4 methods with dispersion agree on the sign, and span 0.06 eV, or 5% of r²SCAN+rVV10's value. RPBE, without dispersion, has the same sign as r²SCAN+rVV10.", "zero_point_term_to_add_eV": {"r²SCAN+rVV10": -0.07}}, {"quantity": "desorption energy of what leaves", "definition": "The energy of the products apart less that of the path's end. It includes the surface's relaxation afterwards, and no barrier to it was searched for.", "eV": {"r²SCAN+rVV10": 0.28, "CCSD(T) on a cluster": 0.24, "HSE06-D3(BJ)": 0.26, "rev-vdW-DF2": 0.24, "RPBE": 0.01, "ωB97M-V": 0.24, "r²SCAN+rVV10 on a finer k-mesh": 0.28, "r²SCAN+rVV10 in VASP": 0.28}, "agreement": "The slab's 4 methods with dispersion agree on the sign, and span 0.04 eV, or 14% of r²SCAN+rVV10's value.", "zero_point_term_to_add_eV": {"r²SCAN+rVV10": -0.05}}], "rate_constants": {"about": "log₁₀ of rates in s⁻¹ over one saddle at one site, by harmonic transition-state theory. Each takes its method's energies, and r²SCAN+rVV10's quantum vibrations of the atoms that the zero-point terms cover, with those under 50 cm⁻¹ raised to that. The spread is that of the methods with dispersion. It isn't the whole error, since tunnelling, other paths, anharmonic motion and the other atoms' entropy are left out. None is given where a barrier is too low for the theory, or from a molecule that the method binds by under 3kT. They haven't been checked against measurements, and aren't rates of growth or etching.", "tables": [{"of": "From the path's start over the saddle.", "rates": [{"celsius": 100, "log10_per_second": {"r²SCAN+rVV10": -11.1, "CCSD(T) on a cluster": -13.8, "HSE06-D3(BJ)": -12.1, "rev-vdW-DF2": -10.7, "RPBE": -12.8, "ωB97M-V": -12.7}, "spread_in_decades": 3.1}, {"celsius": 200, "log10_per_second": {"r²SCAN+rVV10": -6.2, "CCSD(T) on a cluster": -8.3, "HSE06-D3(BJ)": -7.0, "rev-vdW-DF2": -5.9, "RPBE": -7.5, "ωB97M-V": -7.4}, "spread_in_decades": 2.4}, {"celsius": 300, "log10_per_second": {"r²SCAN+rVV10": -3.0, "CCSD(T) on a cluster": -4.7, "HSE06-D3(BJ)": -3.6, "rev-vdW-DF2": -2.7, "RPBE": -4.1, "ωB97M-V": -4.0}, "spread_in_decades": 2.0}, {"celsius": 400, "log10_per_second": {"r²SCAN+rVV10": -0.7, "CCSD(T) on a cluster": -2.2, "HSE06-D3(BJ)": -1.3, "rev-vdW-DF2": -0.5, "RPBE": -1.7, "ωB97M-V": -1.6}, "spread_in_decades": 1.7}]}, {"of": "Backwards from the path's end over the saddle. The molecule can desorb instead, so this doesn't rank gases by how readily they react.", "rates": [{"celsius": 100, "log10_per_second": {"r²SCAN+rVV10": 5.6, "CCSD(T) on a cluster": 2.7, "HSE06-D3(BJ)": 4.9, "rev-vdW-DF2": 5.6, "RPBE": null, "ωB97M-V": 3.7}, "spread_in_decades": 2.9}, {"celsius": 200, "log10_per_second": {"r²SCAN+rVV10": 6.9, "CCSD(T) on a cluster": 4.7, "HSE06-D3(BJ)": 6.3, "rev-vdW-DF2": 6.9, "RPBE": null, "ωB97M-V": 5.4}, "spread_in_decades": 2.2}, {"celsius": 300, "log10_per_second": {"r²SCAN+rVV10": 7.8, "CCSD(T) on a cluster": 5.9, "HSE06-D3(BJ)": 7.3, "rev-vdW-DF2": 7.8, "RPBE": null, "ωB97M-V": 6.5}, "spread_in_decades": 1.9}, {"celsius": 400, "log10_per_second": {"r²SCAN+rVV10": 8.4, "CCSD(T) on a cluster": 6.8, "HSE06-D3(BJ)": 8.0, "rev-vdW-DF2": 8.4, "RPBE": null, "ωB97M-V": 7.3}, "spread_in_decades": 1.6}]}]}, "notes": ["A separate search over sites and conformers found no product of this equation alone that lies more than 0.05 eV below this path's."], "states": {"about": "All of these are r²SCAN+rVV10's, unless a key names another method. An atom's number is its place in the cell, and a bonded neighbour is any atom within about 1.3 times the sum of the covalent radii, which at a saddle can be a mere contact. Energies count from the surface before the step, with any arriving gas far away. An imaginary wavenumber is from DFT's curvature along a direction that the optimiser's model gave, so its size is a lower limit. Stiff vibrations are the harmonic ones above 1300 cm⁻¹, of the atoms around the reacting bonds alone. A slab's gap and edges are those of the whole thin slab at its k-points, surface states and underside included, so they aren't the material's own. Where a molecule has no bound empty level, its LUMO is a state of its box. The dipole is the whole cell's, and is positive where its positive end is on top.", "in_order": [{"state": "the surface before the step", "is": "a minimum", "energy_eV": 0.0, "lengths_Å": {"H95–Cl101": 2.71, "B100–O94": 3.37, "O94–H95": 0.96, "B100–Cl101": 1.78}, "stiff_vibrations_per_cm": [1447, 3813], "bonded_neighbours_Å": {"O94": "H95 0.96, Si72 1.63", "H95": "O94 0.96", "B100": "O97 1.34, O96 1.35, Cl101 1.78", "Cl101": "B100 1.78"}, "bader_charges_e": {"O94": -1.45, "H95": 0.62, "B100": 2.36, "Cl101": -0.74}, "gap_eV": {"r²SCAN+rVV10": 6.41, "HSE06-D3(BJ)": 7.51}, "band_edges_from_the_vacuum_eV": {"r²SCAN+rVV10": {"highest_filled": -8.04, "lowest_empty": -1.63}, "HSE06-D3(BJ)": {"highest_filled": -8.97, "lowest_empty": -1.47}}, "dipole_e_Å": -0.25}, {"state": "the path's start", "is": "a minimum", "energy_eV": -0.08, "lengths_Å": {"H95–Cl101": 5.09, "B100–O94": 3.61, "O94–H95": 0.97, "B100–Cl101": 1.78}, "stiff_vibrations_per_cm": [1467, 3683], "bonded_neighbours_Å": {"O94": "H95 0.97, Si72 1.60", "H95": "O94 0.97", "B100": "O96 1.33, O97 1.35, Cl101 1.78", "Cl101": "B100 1.78"}, "bader_charges_e": {"O94": -1.48, "H95": 0.65, "B100": 2.36, "Cl101": -0.74}, "gap_eV": {"r²SCAN+rVV10": 6.38, "HSE06-D3(BJ)": 7.38}, "dipole_e_Å": -0.53}, {"state": "the saddle", "is": "a saddle", "energy_eV": 1.76, "lengths_Å": {"H95–Cl101": 1.62, "B100–O94": 1.51, "O94–H95": 1.17, "B100–Cl101": 2.52}, "angles_deg": {"O94–H95–Cl101": 144, "B100–Cl101–H95": 49, "H95–O94–B100": 89, "Cl101–B100–O94": 78}, "imaginary_wavenumber_per_cm": 760, "stiff_vibrations_per_cm": [1448, 1568], "bonded_neighbours_Å": {"O94": "H95 1.17, B100 1.51, Si72 1.71", "H95": "O94 1.17, Cl101 1.62", "B100": "O97 1.34, O96 1.39, O94 1.51, Si72 2.15", "Cl101": "H95 1.62"}, "bader_charges_e": {"O94": -1.54, "H95": 0.56, "B100": 2.39, "Cl101": -0.62}, "gap_eV": {"r²SCAN+rVV10": 5.84, "HSE06-D3(BJ)": 6.71}, "dipole_e_Å": -0.93}, {"state": "the path's end", "is": "a minimum", "energy_eV": 1.25, "lengths_Å": {"H95–Cl101": 1.3, "B100–O94": 1.4, "O94–H95": 2.01, "B100–Cl101": 3.54}, "stiff_vibrations_per_cm": [1485, 2735], "bonded_neighbours_Å": {"O94": "B100 1.40, Si72 1.68", "H95": "Cl101 1.30", "B100": "O97 1.35, O96 1.40, O94 1.40, Si72 2.07", "Cl101": "H95 1.30"}, "bader_charges_e": {"O94": -1.62, "H95": 0.35, "B100": 2.42, "Cl101": -0.36}, "gap_eV": {"r²SCAN+rVV10": 6.42, "HSE06-D3(BJ)": 7.54}, "dipole_e_Å": -0.59}, {"state": "the surface after the step", "is": "a minimum", "lengths_Å": {"B100–O94": 1.39}, "stiff_vibrations_per_cm": [1485], "bonded_neighbours_Å": {"O94": "B100 1.39, Si72 1.66", "B100": "O97 1.35, O94 1.39, O96 1.41, Si72 2.05"}, "bader_charges_e": {"O94": -1.63, "B100": 2.41}, "gap_eV": {"r²SCAN+rVV10": 6.4, "HSE06-D3(BJ)": 7.5}, "band_edges_from_the_vacuum_eV": {"r²SCAN+rVV10": {"highest_filled": -8.24, "lowest_empty": -1.83}, "HSE06-D3(BJ)": {"highest_filled": -9.15, "lowest_empty": -1.65}}, "dipole_e_Å": -0.44}, {"state": "the leaving gas", "is": "a molecule of HCl", "lengths_Å": {"H95–Cl101": 1.28}, "stiff_vibrations_per_cm": [2970], "bonded_neighbours_Å": {"H95": "Cl101 1.28", "Cl101": "H95 1.28"}, "bader_charges_e": {"H95": 0.29, "Cl101": -0.29}, "homo_lumo_gap_eV": {"r²SCAN+rVV10": 7.77, "HSE06-D3(BJ)": 8.29}}]}, "structures": {"about": "Positions in Å of the reacting groups and the atoms that hold them, with the vacuum along +z. The slab is periodic in its plane, so two bonded atoms may be printed a cell apart. The minima and saddles are r²SCAN+rVV10's.", "the path's start": "Si72 8.19 6.34 14.71; O94 7.11 7.31 15.37; H95 7.08 8.26 15.20; O96 8.06 4.90 15.40; O97 7.59 2.73 16.17; B100 8.08 3.98 16.37; Cl101 8.81 4.35 17.95", "the saddle": "Si72 8.65 5.76 14.49; O94 7.53 5.48 15.77; H95 8.05 5.62 16.81; O96 9.09 4.20 14.75; O97 7.42 2.96 16.00; B100 8.09 4.08 15.71; Cl101 9.07 4.92 17.86", "the path's end": "Si72 8.62 5.75 14.52; O94 7.51 5.43 15.73; H95 8.40 5.99 17.44; O96 9.08 4.17 14.73; O97 7.41 2.96 16.00; B100 7.97 4.11 15.59; Cl101 9.33 5.89 18.34"}, "notes_on_the_results": {"doubts": ["The step draws O97 and O94, which are to hold B100, from 4.6 to 2.5 Å apart. Its energies include any strain of that, and may be far lower at a closer pair."]}, "run_times": ["search for the lowest product with the learned potential PET-MAD and D3(BJ), 3 runs (101 to 105 atoms): 446 to 691 s each on 16 vCPUs (AMD EPYC).", "first guesses at the step's saddles with the learned potential PET-MAD and D3(BJ), 3 runs (101 to 105 atoms): 458 to 1,462 s each on 16 vCPUs (AMD EPYC).", "relaxations with a learned potential, and not DFT, 3 runs (99 to 103 atoms): 8 to 45 s each on one shared H100.", "checks of the proposed structures with the learned potential PET-MAD and D3(BJ), 4 runs (101 to 105 atoms): 45 to 155 s each on 8 vCPUs (AMD EPYC).", "r²SCAN+rVV10 relaxation in our DFT code, with the learned potential PET-MAD choosing the steps, 15 runs (99 to 103 atoms): 38 to 98 s each on 16 vCPUs (AMD EPYC, Intel Xeon).", "r²SCAN+rVV10 single point in our DFT code, with a search for lower electronic states, 19 runs (99 to 103 atoms): 40 to 129 s each on 16 vCPUs (AMD EPYC, Intel Xeon).", "r²SCAN+rVV10 relaxation of a molecule in our DFT code, with the learned potential PET-MAD choosing the steps, 2 runs (2 to 4 atoms): 16 s each on 8 vCPUs (AMD EPYC, Intel Xeon).", "r²SCAN+rVV10 single point of a molecule in our DFT code, with a search for lower electronic states, 3 runs (2 to 4 atoms): 18 to 28 s each on 8 vCPUs (AMD EPYC, Intel Xeon).", "search for the step's paths with the learned potential PET-MAD and D3(BJ) (101 atoms): 2,566 s on 16 vCPUs (AMD EPYC).", "searches for saddles and their ends with a learned potential, and not DFT, 3 runs (101 atoms): 21 to 31 s each on one shared H100.", "r²SCAN+rVV10 search for saddles and their ends in our DFT code, with the learned potential PET-MAD choosing the steps (101 atoms): 617 s on 16 vCPUs (AMD EPYC).", "rev-vdW-DF2 single point of a molecule in our DFT code, with a search for lower electronic states (2 atoms): 20 s on 8 vCPUs (Intel Xeon).", "RPBE single point of a molecule in our DFT code, with a search for lower electronic states (2 atoms): 8 s on 8 vCPUs (Intel Xeon).", "HSE06-D3(BJ) single point of a molecule in our DFT code, with a search for lower electronic states (2 atoms): 16 s on 8 vCPUs (Intel Xeon).", "ωB97M-V single point of a molecule in our DFT code, with a search for lower electronic states (2 atoms): 52 s on 8 vCPUs (Intel Xeon).", "rev-vdW-DF2 single point in our DFT code, with a search for lower electronic states (101 atoms): 91 s on 16 vCPUs (Intel Xeon).", "RPBE single point in our DFT code, with a search for lower electronic states (101 atoms): 38 s on 16 vCPUs (AMD EPYC).", "HSE06-D3(BJ) single point in our DFT code, with a search for lower electronic states (101 atoms): 214 s on 16 vCPUs (Intel Xeon).", "ωB97M-V single point in our DFT code, with a search for lower electronic states (101 atoms): 578 s on 16 vCPUs (Intel Xeon).", "rev-vdW-DF2 single points on 4 structures in our DFT code, with a search for lower electronic states (101 atoms): 162 s on 16 vCPUs (AMD EPYC).", "RPBE single points on 4 structures in our DFT code, with a search for lower electronic states (101 atoms): 256 s on 16 vCPUs (Intel Xeon).", "HSE06-D3(BJ) single points on 4 structures in our DFT code, with a search for lower electronic states (101 atoms): 1,879 s on 16 vCPUs (Intel Xeon).", "ωB97M-V single points on 4 structures in our DFT code, with a search for lower electronic states (101 atoms): 1,889 s on 16 vCPUs (AMD EPYC).", "r²SCAN+rVV10 single points on 4 structures in our DFT code, with a search for lower electronic states (101 atoms): 458 s on 16 vCPUs (AMD EPYC).", "r²SCAN+rVV10 force constants by finite differences in our DFT code, 5 runs (99 to 101 atoms): 262 to 457 s each on 16 vCPUs (AMD EPYC, Intel Xeon).", "r²SCAN+rVV10 force constants by finite differences in our DFT code (2 atoms): 70 s on 8 vCPUs (Intel Xeon).", "single points of a molecule or a capped cluster in HSE06-D3(BJ), ωB97M-V, r²SCAN+rVV10, in a triple-zeta basis, in our DFT code, 6 runs (2 to 18 atoms): 3 to 24 s each on 8 vCPUs (AMD EPYC, Intel Xeon).", "CCSD(T) of a molecule or a capped cluster in a triple-zeta basis, with MP2 in a quadruple-zeta one, in our DFT code, 5 runs (16 to 18 atoms): 54 to 117 s each on 32 vCPUs (AMD EPYC 9755).", "CCSD(T) of a molecule or a capped cluster in a triple-zeta basis, with MP2 in a quadruple-zeta one, in our DFT code (2 atoms): 3 s on 8 vCPUs (AMD EPYC)."]}